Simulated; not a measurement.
{"series": "Pd adatoms on faces of Ru", "what_changes": "the face", "about": "These values are gathered from the members' own records, and the series may have further members that aren't given here. A pair of members is compared in the methods that have both. The methods disagree on it if two put it in opposite orders, each by more than any stated margin, and it's otherwise too close to tell if one is within that margin. Signs are counted likewise. A percentage is null where the mean size is within the margin. Agreement between methods doesn't show that they're right.", "quantities": [{"quantity": "barrier for hopping, in the easiest direction, in eV", "methods_and_checks": ["Plane-wave PAW in the DFT code. Sites and paths were searched on a learned potential that was corrected to each member's first method, and were converged in every semilocal one, while any hybrid's values are single points. A barrier for hopping is the highest saddle on the lowest route that was found from the adatom's lowest site to a copy of it, less that site's energy. On flat faces, mostly of metals, r²SCAN+rVV10's barriers have a median error of 26% against 87 measurements, which misses our mark of 20%."], "members": [{"member": "Ru(0001)", "note": "Its own record lists a doubt.", "r²SCAN+rVV10": 0.164, "PBEsol": 0.163, "RPBE": 0.131}, {"member": "Ru(10-10)", "note": "Its own record lists a doubt.", "PBEsol": 0.335, "r²SCAN+rVV10": 0.339, "RPBE": 0.298}], "agreement": {"margin": 0.02, "all methods": {"on_each_member's_sign": {"agree": 2, "disagree": 0}, "on_each_pair's_order": {"agree": 1, "disagree": 0}}, "PBEsol against r²SCAN+rVV10": {"on_each_member's_sign": {"agree": 2, "disagree": 0}, "on_each_pair's_order": {"agree": 1, "disagree": 0}, "mean_difference": -0.0025, "mean_absolute_difference_as_percent_of_the_mean_size": 1.0, "mean_absolute_difference_in_changes_between_members_as_percent_of_their_mean_size": 1.7}, "RPBE against r²SCAN+rVV10": {"on_each_member's_sign": {"agree": 2, "disagree": 0}, "on_each_pair's_order": {"agree": 1, "disagree": 0}, "mean_difference": -0.037, "mean_absolute_difference_as_percent_of_the_mean_size": 14.7, "mean_absolute_difference_in_changes_between_members_as_percent_of_their_mean_size": 4.6}}}, {"quantity": "adsorption energy, in eV", "methods_and_checks": ["Plane-wave PAW in the DFT code. Sites and paths were searched on a learned potential that was corrected to each member's first method, and were converged in every semilocal one, while any hybrid's values are single points. An adsorption energy is from the clean slab and the free atom, and is negative where the atom binds. Against 26 measured adsorption energies of metal atoms, nearly all on metals, r²SCAN+rVV10's median error is 26% (0.53 eV; always guessing the measured median gives 15%), and it binds too strongly in 21. That misses our mark of 10%."], "members": [{"member": "Ru(0001)", "note": "Its own record lists a doubt.", "r²SCAN+rVV10": -4.112, "PBEsol": -4.113, "RPBE": -3.072}, {"member": "Ru(10-10)", "note": "Its own record lists a doubt.", "PBEsol": -4.705, "r²SCAN+rVV10": -4.666, "RPBE": -3.536}], "agreement": {"margin": 0.02, "all methods": {"on_each_member's_sign": {"agree": 2, "disagree": 0}, "on_each_pair's_order": {"agree": 1, "disagree": 0}}, "PBEsol against r²SCAN+rVV10": {"on_each_member's_sign": {"agree": 2, "disagree": 0}, "on_each_pair's_order": {"agree": 1, "disagree": 0}, "mean_difference": -0.02, "mean_absolute_difference_as_percent_of_the_mean_size": 0.5, "mean_absolute_difference_in_changes_between_members_as_percent_of_their_mean_size": 6.9}, "RPBE against r²SCAN+rVV10": {"on_each_member's_sign": {"agree": 2, "disagree": 0}, "on_each_pair's_order": {"agree": 1, "disagree": 0}, "mean_difference": 1.09, "mean_absolute_difference_as_percent_of_the_mean_size": 24.7, "mean_absolute_difference_in_changes_between_members_as_percent_of_their_mean_size": 16.2}}}]}